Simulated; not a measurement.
{"formula": "Rb", "space_group": "Im-3m", "property": "the elastic constants, and the bulk, shear and Young's moduli", "method": {"name": "small strains, starting from the crystal as relaxed in PBE", "program": "our DFT code", "run_in": "PBE", "as_run": ["Our DFT code strained the relaxed crystal, in PBE."], "by_quantity": ["elastic constant C₁₁, elastic constant C₁₂, elastic constant C₁₃, elastic constant C₃₃, elastic constant C₄₄, elastic constant C₆₆: PBE; from a calculation that gave no moduli"], "in_general": "The cell is strained slightly along each independent direction, its atoms are relaxed, and the elastic constants are read from the stresses, in the ground state's own method and magnetic order. The moduli are Hill's means for a dense polycrystal at 0 K. They say how a perfect crystal gives at first, and nothing of when it yields or breaks. Our DFT code, VASP or ABINIT gives the forces and stresses, and our own scripts fit the constants to them. Outside our DFT code they also relax the atoms, and they correct VASP's stress for its cutoff."}, "notes": ["Our DFT code strained the relaxed crystal, in PBE."], "caution": "Some of these results are doubtful; see the notes after them.", "structure": {"cell": {"a": 5.669}, "sites": [["Rb", "2a", 0, 0, 0]], "relaxed_in": "PBE", "starting_structure": "a measured one from the Crystallography Open Database"}, "values": {"bulk_modulus_in_GPa": null, "shear_modulus_in_GPa": null, "Young's_modulus_in_GPa": null}, "notes_on_the_results": {"notes": ["Elastic constants in GPa (atoms relaxed under strains of about 2%): C₁₁ = 3.1, C₁₂ = 2.6, C₄₄ = 2.0.", "Hill's mean would give a bulk modulus of 2.8 GPa and a shear modulus of 0.9 GPa. Those may be far off, and don't count as results, since a strain in the proportions ε₁ = ε₂ = −0.5, ε₃ = 1 costs too little to tell whether the crystal is mechanically stable."]}, "run_times": {"this_calculation": ["Our DFT code, PBE relaxation in a fixed cell for the elastic constants, 2 runs (1 atom, 17×17×17 k-mesh, 1 step): 8 to 9 s each on 4 vCPUs (AMD EPYC)."]}}